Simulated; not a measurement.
{"material": "amorphous Ga₀.₆Zr₀.₄O₁.₇ on GaN", "family": "amorphous insulators on GaN and silicon carbide", "design": {"channel": "GaN", "host": "Ga", "guest": "Zr", "share": 0.4, "nitrogen": 0}, "what": "one periodic stack of amorphous Ga₀.₆Zr₀.₄O₁.₇ and GaN(0001), with two interfaces", "formula": "Ga146Zr17H18N120O82", "method": "Quenched from the melt with the learned potential PET-MAD, and partly relaxed in r²SCAN with the channel's inner planes held. The barriers use this stack's line-up, HSE06 edges for the channel, and dielectric-dependent PBE0 edges for the vibrating glass. The channel is two mirrored halves, whose backs are capped with hydrogen and face each other across a gap.", "check_against_measurements": {"summary": "Barriers for holes were compared with 18 photoemission values from three groups, mostly of simple oxides on GaN. A change of insulator within one group's values was 0.63 eV off, against 1.03 eV for predicting no change, but among the metal oxides alone it was hardly better than predicting no change. Barriers for electrons failed the same check (1.6 eV off, no better than no change), and oxynitrides, the interface's own dipole and the other properties are unchecked.", "properties": {"barrier for holes": {"bar": "missed, with an error in a change of 0.63 eV, where 0.5 was allowed and predicting no change gives 1.03", "least_change_taken_as_resolved": "0.65 eV"}}, "failed": {"barrier for electrons": "an error in a change of 1.63 eV, against a bar of 0.50 and 1.60 for predicting no change"}}, "known_limit": "Against 12 measured cases on GaN and SiC, ten of this method's conduction edges were within about 0.8 eV, as often high as low. MgO's was about 3 eV too low, and that of an oxide of Al and Ti 1.5 eV too high. So a change in the barrier for electrons between insulators was no better than predicting none.", "caveats": ["By our own rule, a cell is partly crystallised if its cations' strongest Bragg peak is over half a perfect crystal's. Glassy ones have 0.15 to 0.4 of it, and some lie between.", "The hybrid's gaps of these glasses can miss those of real films by about 2 eV either way. Silica's is 9.9 eV against a measured 8.9 (Afanas'ev and Stesmans, 2000), and MgO's barriers on GaN are 2.3 eV for holes and 0.1 for electrons, against a measured 1.2 and 2.8 (Supardan and colleagues, 2019)."], "against_photoemission": "This very pair wasn't compared. In the check's Ga₂O₃ on GaN, the insulator's conduction edge over the channel's valence edge is 0.38 eV below one group's measured value, and the barrier for holes is within 0.1 eV of one group's measured value. This design may miss by another amount.", "quench_ps": 13.8, "partly_crystallised": false, "strongest_bragg_peak_of_the_cations": 0.21, "barriers_ev": {"electrons": 0.942, "holes": 1.192}, "r2scan_gap_at_one_k_point_ev": 2.367, "largest_force_left_ev_angstrom": 0.051, "structure_from_learned_potential": {"lattice_angstrom": [[9.567, 5.524, 0.0], [-9.567, 5.524, 0.0], [0.0, 0.0, 45.947]], "sites_fractional": [["Ga", 0.9992, 0.5011, 0.6106], ["Ga", 0.1659, 0.8357, 0.6106], ["Ga", 0.0041, 0.0081, 0.6099], ["Ga", 0.1677, 0.3405, 0.6093], ["Ga", 0.3324, 0.6705, 0.611], ["Ga", 0.3328, 0.1675, 0.6121], ["Ga", 0.5013, 0.5044, 0.6117], ["Ga", 0.6709, 0.8334, 0.6122], ["Ga", 0.4995, 0.0004, 0.6101], ["Ga", 0.664, 0.3347, 0.609], ["Ga", 0.8329, 0.6689, 0.6106], ["Ga", 0.8265, 0.1658, 0.609], ["N", 0.1645, 0.6683, 0.5964], ["N", 0.3334, 0.0023, 0.5965], ["N", 0.1715, 0.174, 0.5965], ["N", 0.3351, 0.5056, 0.5969], ["N", 0.5034, 0.8331, 0.5974], ["N", 0.4969, 0.3345, 0.5971], ["N", 0.6691, 0.6699, 0.5965], ["N", 0.8337, 0.0011, 0.5965], ["N", 0.6631, 0.1682, 0.5957], ["N", 0.8327, 0.5023, 0.5968], ["N", 0.9994, 0.8373, 0.5972], ["N", 0.9956, 0.3333, 0.596], ["Ga", 0.1665, 0.6669, 0.5542], ["Ga", 0.3334, 0.0006, 0.5544], ["Ga", 0.168, 0.1678, 0.5542], ["Ga", 0.3342, 0.5012, 0.5544], ["Ga", 0.5008, 0.8329, 0.5547], ["Ga", 0.4988, 0.3332, 0.5546], ["Ga", 0.6669, 0.6674, 0.5544], ["Ga", 0.8331, 0.9994, 0.5542], ["Ga", 0.666, 0.1666, 0.5536], ["Ga", 0.8336, 0.5005, 0.5542], ["Ga", 0.0, 0.8337, 0.5544], ["Ga", 0.9993, 0.3334, 0.5539], ["N", 0.0, 0.5, 0.5402], ["N", 0.1667, 0.8333, 0.5402], ["N", 0.0, 0.0, 0.5402], ["N", 0.1667, 0.3333, 0.5402], ["N", 0.3333, 0.6667, 0.5402], ["N", 0.3333, 0.1667, 0.5402], ["N", 0.5, 0.5, 0.5402], ["N", 0.6667, 0.8333, 0.5402], ["N", 0.5, 0.0, 0.5402], ["N", 0.6667, 0.3333, 0.5402], ["N", 0.8333, 0.6667, 0.5402], ["N", 0.8333, 0.1667, 0.5402], ["Ga", 0.0, 0.5, 0.4976], ["Ga", 0.1667, 0.8333, 0.4976], ["Ga", 0.0, 0.0, 0.4976], ["Ga", 0.1667, 0.3333, 0.4976], ["Ga", 0.3333, 0.6667, 0.4976], ["Ga", 0.3333, 0.1667, 0.4976], ["Ga", 0.5, 0.5, 0.4976], ["Ga", 0.6667, 0.8333, 0.4976], ["Ga", 0.5, 0.0, 0.4976], ["Ga", 0.6667, 0.3333, 0.4976], ["Ga", 0.8333, 0.6667, 0.4976], ["Ga", 0.8333, 0.1667, 0.4976], ["N", 0.1667, 0.6667, 0.4837], ["N", 0.3333, 1.0, 0.4837], ["N", 0.1667, 0.1667, 0.4837], ["N", 0.3333, 0.5, 0.4837], ["N", 0.5, 0.8333, 0.4837], ["N", 0.5, 0.3333, 0.4837], ["N", 0.6667, 0.6667, 0.4837], ["N", 0.8333, 1.0, 0.4837], ["N", 0.6667, 0.1667, 0.4837], ["N", 0.8333, 0.5, 0.4837], ["N", 0.0, 0.8333, 0.4837], ["N", 1.0, 0.3333, 0.4837], ["Ga", 0.1667, 0.6667, 0.4411], ["Ga", 0.3333, 1.0, 0.4411], ["Ga", 0.1667, 0.1667, 0.4411], ["Ga", 0.3333, 0.5, 0.4411], ["Ga", 0.5, 0.8333, 0.4411], ["Ga", 0.5, 0.3333, 0.4411], ["Ga", 0.6667, 0.6667, 0.4411], ["Ga", 0.8333, 1.0, 0.4411], ["Ga", 0.6667, 0.1667, 0.4411], ["Ga", 0.8333, 0.5, 0.4411], ["Ga", 0.0, 0.8333, 0.4411], ["Ga", 1.0, 0.3333, 0.4411], ["N", 0.0, 0.5, 0.4271], ["N", 0.1667, 0.8333, 0.4271], ["N", 0.0, 0.0, 0.4271], ["N", 0.1667, 0.3333, 0.4271], ["N", 0.3333, 0.6667, 0.4271], ["N", 0.3333, 0.1667, 0.4271], ["N", 0.5, 0.5, 0.4271], ["N", 0.6667, 0.8333, 0.4271], ["N", 0.5, 0.0, 0.4271], ["N", 0.6667, 0.3333, 0.4271], ["N", 0.8333, 0.6667, 0.4271], ["N", 0.8333, 0.1667, 0.4271], ["Ga", 0.0, 0.5, 0.3845], ["Ga", 0.1667, 0.8333, 0.3845], ["Ga", 0.0, 0.0, 0.3845], ["Ga", 0.1667, 0.3333, 0.3845], ["Ga", 0.3333, 0.6667, 0.3845], ["Ga", 0.3333, 0.1667, 0.3845], ["Ga", 0.5, 0.5, 0.3845], ["Ga", 0.6667, 0.8333, 0.3845], ["Ga", 0.5, 0.0, 0.3845], ["Ga", 0.6667, 0.3333, 0.3845], ["Ga", 0.8333, 0.6667, 0.3845], ["Ga", 0.8333, 0.1667, 0.3845], ["N", 0.1667, 0.6667, 0.3706], ["N", 0.3333, 1.0, 0.3706], ["N", 0.1667, 0.1667, 0.3706], ["N", 0.3333, 0.5, 0.3706], ["N", 0.5, 0.8333, 0.3706], ["N", 0.5, 0.3333, 0.3706], ["N", 0.6667, 0.6667, 0.3706], ["N", 0.8333, 1.0, 0.3706], ["N", 0.6667, 0.1667, 0.3706], ["N", 0.8333, 0.5, 0.3706], ["N", 0.0, 0.8333, 0.3706], ["N", 1.0, 0.3333, 0.3706], ["H", 0.3333, 1.0, 0.3484], ["H", 0.1667, 0.1667, 0.3484], ["H", 0.3333, 0.5, 0.3484], ["H", 0.5, 0.8333, 0.3484], ["H", 0.6667, 0.6667, 0.3484], ["H", 0.6667, 0.1667, 0.3484], ["H", 0.8333, 0.5, 0.3484], ["H", 0.0, 0.8333, 0.3484], ["H", 1.0, 0.3333, 0.3484], ["Ga", 0.9994, 0.497, 0.9994], ["Ga", 0.1657, 0.8281, 0.0004], ["Ga", 0.9983, 0.9952, 0.0002], ["Ga", 0.1663, 0.3294, 0.9992], ["Ga", 0.3305, 0.6639, 0.0], ["Ga", 0.3294, 0.1602, 0.9997], ["Ga", 0.4969, 0.493, 0.0002], ["Ga", 0.6619, 0.826, 0.0005], ["Ga", 0.4976, 0.9976, 0.0021], ["Ga", 0.6668, 0.3308, 1.0], ["Ga", 0.8317, 0.6623, 0.001], ["Ga", 0.8331, 0.1672, 0.0011], ["N", 0.1654, 0.6631, 0.0141], ["N", 0.3289, 0.9962, 0.0146], ["N", 0.1635, 0.1625, 0.0139], ["N", 0.331, 0.497, 0.0137], ["N", 0.498, 0.8291, 0.0141], ["N", 0.4971, 0.3266, 0.0134], ["N", 0.6635, 0.66, 0.0144], ["N", 0.8304, 0.9959, 0.0128], ["N", 0.6667, 0.1658, 0.0151], ["N", 0.8333, 0.4972, 0.014], ["N", 0.9988, 0.8291, 0.0143], ["N", 0.0024, 0.3326, 0.0141], ["Ga", 0.1665, 0.6662, 0.0565], ["Ga", 0.3324, 0.9998, 0.0567], ["Ga", 0.1664, 0.1665, 0.0563], ["Ga", 0.3328, 0.4996, 0.0562], ["Ga", 0.4997, 0.8325, 0.0566], ["Ga", 0.4998, 0.3323, 0.0562], ["Ga", 0.6662, 0.6656, 0.0567], ["Ga", 0.8331, 0.9995, 0.0562], ["Ga", 0.6671, 0.1672, 0.0569], ["Ga", 0.8336, 0.4995, 0.0564], ["Ga", 0.0001, 0.8328, 0.0566], ["Ga", 0.001, 0.3338, 0.0564], ["N", 0.0, 0.5, 0.0705], ["N", 0.1667, 0.8333, 0.0705], ["N", 0.0, 0.0, 0.0705], ["N", 0.1667, 0.3333, 0.0705], ["N", 0.3333, 0.6667, 0.0705], ["N", 0.3333, 0.1667, 0.0705], ["N", 0.5, 0.5, 0.0705], ["N", 0.6667, 0.8333, 0.0705], ["N", 0.5, 0.0, 0.0705], ["N", 0.6667, 0.3333, 0.0705], ["N", 0.8333, 0.6667, 0.0705], ["N", 0.8333, 0.1667, 0.0705], ["Ga", 0.0, 0.5, 0.113], ["Ga", 0.1667, 0.8333, 0.113], ["Ga", 0.0, 0.0, 0.113], ["Ga", 0.1667, 0.3333, 0.113], ["Ga", 0.3333, 0.6667, 0.113], ["Ga", 0.3333, 0.1667, 0.113], ["Ga", 0.5, 0.5, 0.113], ["Ga", 0.6667, 0.8333, 0.113], ["Ga", 0.5, 0.0, 0.113], ["Ga", 0.6667, 0.3333, 0.113], ["Ga", 0.8333, 0.6667, 0.113], ["Ga", 0.8333, 0.1667, 0.113], ["N", 0.1667, 0.6667, 0.127], ["N", 0.3333, 1.0, 0.127], ["N", 0.1667, 0.1667, 0.127], ["N", 0.3333, 0.5, 0.127], ["N", 0.5, 0.8333, 0.127], ["N", 0.5, 0.3333, 0.127], ["N", 0.6667, 0.6667, 0.127], ["N", 0.8333, 1.0, 0.127], ["N", 0.6667, 0.1667, 0.127], ["N", 0.8333, 0.5, 0.127], ["N", 0.0, 0.8333, 0.127], ["N", 1.0, 0.3333, 0.127], ["Ga", 0.1667, 0.6667, 0.1696], ["Ga", 0.3333, 1.0, 0.1696], ["Ga", 0.1667, 0.1667, 0.1696], ["Ga", 0.3333, 0.5, 0.1696], ["Ga", 0.5, 0.8333, 0.1696], ["Ga", 0.5, 0.3333, 0.1696], ["Ga", 0.6667, 0.6667, 0.1696], ["Ga", 0.8333, 1.0, 0.1696], ["Ga", 0.6667, 0.1667, 0.1696], ["Ga", 0.8333, 0.5, 0.1696], ["Ga", 0.0, 0.8333, 0.1696], ["Ga", 1.0, 0.3333, 0.1696], ["N", 0.0, 0.5, 0.1835], ["N", 0.1667, 0.8333, 0.1835], ["N", 0.0, 0.0, 0.1835], ["N", 0.1667, 0.3333, 0.1835], ["N", 0.3333, 0.6667, 0.1835], ["N", 0.3333, 0.1667, 0.1835], ["N", 0.5, 0.5, 0.1835], ["N", 0.6667, 0.8333, 0.1835], ["N", 0.5, 0.0, 0.1835], ["N", 0.6667, 0.3333, 0.1835], ["N", 0.8333, 0.6667, 0.1835], ["N", 0.8333, 0.1667, 0.1835], ["Ga", 0.0, 0.5, 0.2261], ["Ga", 0.1667, 0.8333, 0.2261], ["Ga", 0.0, 0.0, 0.2261], ["Ga", 0.1667, 0.3333, 0.2261], ["Ga", 0.3333, 0.6667, 0.2261], ["Ga", 0.3333, 0.1667, 0.2261], ["Ga", 0.5, 0.5, 0.2261], ["Ga", 0.6667, 0.8333, 0.2261], ["Ga", 0.5, 0.0, 0.2261], ["Ga", 0.6667, 0.3333, 0.2261], ["Ga", 0.8333, 0.6667, 0.2261], ["Ga", 0.8333, 0.1667, 0.2261], ["N", 0.1667, 0.6667, 0.24], ["N", 0.3333, 1.0, 0.24], ["N", 0.1667, 0.1667, 0.24], ["N", 0.3333, 0.5, 0.24], ["N", 0.5, 0.8333, 0.24], ["N", 0.5, 0.3333, 0.24], ["N", 0.6667, 0.6667, 0.24], ["N", 0.8333, 1.0, 0.24], ["N", 0.6667, 0.1667, 0.24], ["N", 0.8333, 0.5, 0.24], ["N", 0.0, 0.8333, 0.24], ["N", 1.0, 0.3333, 0.24], ["H", 0.3333, 1.0, 0.2622], ["H", 0.1667, 0.1667, 0.2622], ["H", 0.3333, 0.5, 0.2622], ["H", 0.5, 0.8333, 0.2622], ["H", 0.6667, 0.6667, 0.2622], ["H", 0.6667, 0.1667, 0.2622], ["H", 0.8333, 0.5, 0.2622], ["H", 0.0, 0.8333, 0.2622], ["H", 1.0, 0.3333, 0.2622], ["O", 0.5225, 0.1452, 0.9058], ["O", 0.9932, 0.9621, 0.9597], ["O", 0.7276, 0.2951, 0.757], ["O", 0.9026, 0.4313, 0.8194], ["Zr", 0.2496, 0.9455, 0.8249], ["O", 0.3676, 0.4633, 0.9119], ["Zr", 0.0064, 0.5642, 0.7271], ["Ga", 0.827, 0.4949, 0.6655], ["O", 0.5813, 0.1709, 0.7009], ["O", 0.2363, 0.0998, 0.8497], ["O", 0.9432, 0.1933, 0.753], ["O", 0.9795, 0.8906, 0.6959], ["O", 0.554, 0.8519, 0.8019], ["O", 0.4935, 0.879, 0.6972], ["Zr", 0.6447, 0.1519, 0.9381], ["O", 0.1809, 0.3104, 0.8635], ["Ga", 0.6527, 0.9773, 0.6722], ["Zr", 0.9549, 0.0506, 0.7304], ["O", 0.4036, 0.9863, 0.8557], ["O", 0.0462, 0.8955, 0.8079], ["O", 0.7942, 0.8306, 0.9065], ["O", 0.823, 0.0398, 0.6981], ["O", 0.1636, 0.6617, 0.7002], ["Ga", 0.1611, 0.9751, 0.9434], ["Zr", 0.0029, 0.3144, 0.9336], ["O", 0.1114, 0.946, 0.9043], ["O", 0.1507, 0.5017, 0.9164], ["Zr", 0.4748, 0.6458, 0.9361], ["Ga", 0.9073, 0.8379, 0.8375], ["Zr", 0.1146, 0.5863, 0.8266], ["O", 0.3033, 0.6787, 0.6507], ["O", 0.5268, 0.3754, 0.7001], ["O", 0.986, 0.4978, 0.6511], ["Ga", 0.1535, 0.9818, 0.6744], ["O", 0.0341, 0.0466, 0.6495], ["O", 0.685, 0.3429, 0.9597], ["Ga", 0.327, 0.8412, 0.6711], ["O", 0.2722, 0.7957, 0.9027], ["O", 0.6455, 0.5992, 0.772], ["Ga", 0.014, 0.8673, 0.7685], ["Zr", 0.5821, 0.671, 0.8044], ["O", 0.8433, 0.2009, 0.9616], ["O", 0.3113, 0.2129, 0.9027], ["O", 0.6867, 0.673, 0.7048], ["O", 0.0528, 0.4773, 0.8644], ["O", 0.9191, 0.1445, 0.809], ["O", 0.504, 0.0198, 0.9635], ["O", 0.0559, 0.382, 0.7003], ["Ga", 0.3972, 0.7995, 0.7804], ["O", 0.6165, 0.9106, 0.862], ["O", 0.6908, 0.0176, 0.9199], ["O", 0.8531, 0.8716, 0.7548], ["O", 0.3343, 0.1565, 0.6533], ["Zr", 0.8907, 0.2972, 0.7821], ["O", 0.1178, 0.1761, 0.7018], ["Ga", 0.1102, 0.7869, 0.8882], ["O", 0.3742, 0.0894, 0.7964], ["Zr", 0.9895, 0.1907, 0.6697], ["Zr", 0.4419, 0.1824, 0.8736], ["O", 0.7634, 0.8418, 0.8181], ["O", 0.8063, 0.1406, 0.6492], ["O", 0.6555, 0.7883, 0.9604], ["Zr", 0.1084, 0.2036, 0.8276], ["O", 0.6795, 0.1457, 0.8018], ["O", 0.4714, 0.2259, 0.7507], ["O", 0.2742, 0.2782, 0.8001], ["Ga", 0.503, 0.2373, 0.6725], ["O", 0.8502, 0.6713, 0.854], ["Zr", 0.7172, 0.0089, 0.8239], ["O", 0.7004, 0.8466, 0.6534], ["O", 0.9448, 0.6963, 0.7485], ["O", 0.2969, 0.1486, 0.9591], ["O", 0.3878, 0.6196, 0.781], ["O", 0.6861, 0.5176, 0.9039], ["O", 0.5022, 0.9857, 0.6496], ["O", 0.2386, 0.773, 0.7989], ["O", 0.1191, 0.7615, 0.849], ["O", 0.5504, 0.5578, 0.8398], ["O", 0.134, 0.0424, 0.754], ["Ga", 0.673, 0.5396, 0.8643], ["O", 0.8377, 0.342, 0.9097], ["Ga", 0.2083, 0.3628, 0.7144], ["Zr", 0.8367, 0.3522, 0.8618], ["O", 0.9987, 0.1594, 0.9073], ["Ga", 0.7616, 0.6868, 0.7417], ["Ga", 0.2617, 0.4318, 0.7816], ["O", 0.1438, 0.3618, 0.6486], ["Ga", 0.5465, 0.1435, 0.7764], ["O", 0.0021, 0.6511, 0.9141], ["Ga", 0.1682, 0.6682, 0.9366], ["Ga", 0.8259, 0.817, 0.9441], ["Ga", 0.1289, 0.1148, 0.8861], ["Ga", 0.1675, 0.528, 0.6725], ["O", 0.2726, 0.3436, 0.7492], ["O", 0.5325, 0.528, 0.6496], ["O", 0.4675, 0.4739, 0.9603], ["O", 0.6349, 0.3452, 0.8583], ["Zr", 0.8153, 0.5076, 0.9311], ["O", 0.838, 0.6621, 0.6518], ["O", 0.1724, 0.8266, 0.9596], ["O", 0.1769, 0.8541, 0.6503], ["O", 0.0355, 0.483, 0.762], ["O", 0.4449, 0.7039, 0.8977], ["O", 0.3305, 0.67, 0.9589], ["Zr", 0.2588, 0.5104, 0.8809], ["Ga", 0.5098, 0.5282, 0.6878], ["Ga", 0.4198, 0.8318, 0.8739], ["O", 0.6671, 0.3417, 0.6498], ["O", 0.309, 0.6618, 0.8489], ["Ga", 0.6352, 0.3272, 0.7258], ["O", 0.3412, 0.5154, 0.6958], ["O", 0.0097, 0.5066, 0.9592], ["Ga", 0.454, 0.9995, 0.7179], ["O", 0.4652, 0.9607, 0.7566], ["O", 0.2934, 0.9624, 0.6978], ["O", 0.8087, 0.1672, 0.8592], ["O", 0.8166, 0.4712, 0.7059], ["O", 0.1622, 0.3132, 0.9583], ["Ga", 0.8134, 0.791, 0.6753], ["Zr", 0.7949, 0.996, 0.8901], ["Ga", 0.3043, 0.1911, 0.7672], ["O", 0.9707, 0.0147, 0.8569], ["O", 0.1282, 0.4057, 0.8087], ["O", 0.8249, 0.6609, 0.9603], ["Ga", 0.3254, 0.3159, 0.9383]]}, "structure_after_r2scan": {"lattice_angstrom": [[9.567, 5.524, 0.0], [-9.567, 5.524, 0.0], [0.0, 0.0, 45.947]], "sites_fractional": [["Ga", 0.0004, 0.5015, 0.6106], ["Ga", 0.1665, 0.836, 0.6106], ["Ga", 0.0047, 0.0087, 0.6099], ["Ga", 0.1689, 0.341, 0.6092], ["Ga", 0.3334, 0.6711, 0.611], ["Ga", 0.3339, 0.168, 0.6122], ["Ga", 0.502, 0.5047, 0.6118], ["Ga", 0.6717, 0.834, 0.6121], ["Ga", 0.5, 0.0004, 0.6101], ["Ga", 0.665, 0.3352, 0.6092], ["Ga", 0.8338, 0.6695, 0.6106], ["Ga", 0.8274, 0.1661, 0.609], ["N", 0.1654, 0.6689, 0.5965], ["N", 0.3341, 0.0026, 0.5966], ["N", 0.1725, 0.1745, 0.5966], ["N", 0.3362, 0.5064, 0.5969], ["N", 0.5043, 0.8336, 0.5973], ["N", 0.4979, 0.335, 0.5972], ["N", 0.6696, 0.6701, 0.5967], ["N", 0.8343, 0.0015, 0.5965], ["N", 0.6639, 0.1685, 0.5959], ["N", 0.8337, 0.5029, 0.5969], ["N", 0.0001, 0.8379, 0.5973], ["N", 0.9965, 0.3337, 0.5961], ["Ga", 0.1666, 0.6671, 0.5543], ["Ga", 0.3336, 0.0008, 0.5544], ["Ga", 0.1682, 0.1679, 0.5542], ["Ga", 0.3344, 0.5014, 0.5544], ["Ga", 0.5009, 0.833, 0.5547], ["Ga", 0.4989, 0.3333, 0.5546], ["Ga", 0.6671, 0.6675, 0.5545], ["Ga", 0.8331, 0.9995, 0.5542], ["Ga", 0.666, 0.1667, 0.5537], ["Ga", 0.8337, 0.5007, 0.5542], ["Ga", 0.0, 0.8338, 0.5545], ["Ga", 0.9994, 0.3335, 0.5539], ["N", 0.0, 0.5, 0.5402], ["N", 0.1667, 0.8333, 0.5402], ["N", 0.0, 0.0, 0.5402], ["N", 0.1667, 0.3333, 0.5402], ["N", 0.3333, 0.6667, 0.5402], ["N", 0.3333, 0.1667, 0.5402], ["N", 0.5, 0.5, 0.5402], ["N", 0.6667, 0.8333, 0.5402], ["N", 0.5, 0.0, 0.5402], ["N", 0.6667, 0.3333, 0.5402], ["N", 0.8333, 0.6667, 0.5402], ["N", 0.8333, 0.1667, 0.5402], ["Ga", 0.0, 0.5, 0.4976], ["Ga", 0.1667, 0.8333, 0.4976], ["Ga", 0.0, 0.0, 0.4976], ["Ga", 0.1667, 0.3333, 0.4976], ["Ga", 0.3333, 0.6667, 0.4976], ["Ga", 0.3333, 0.1667, 0.4976], ["Ga", 0.5, 0.5, 0.4976], ["Ga", 0.6667, 0.8333, 0.4976], ["Ga", 0.5, 0.0, 0.4976], ["Ga", 0.6667, 0.3333, 0.4976], ["Ga", 0.8333, 0.6667, 0.4976], ["Ga", 0.8333, 0.1667, 0.4976], ["N", 0.1667, 0.6667, 0.4837], ["N", 0.3333, 1.0, 0.4837], ["N", 0.1667, 0.1667, 0.4837], ["N", 0.3333, 0.5, 0.4837], ["N", 0.5, 0.8333, 0.4837], ["N", 0.5, 0.3333, 0.4837], ["N", 0.6667, 0.6667, 0.4837], ["N", 0.8333, 1.0, 0.4837], ["N", 0.6667, 0.1667, 0.4837], ["N", 0.8333, 0.5, 0.4837], ["N", 0.0, 0.8333, 0.4837], ["N", 1.0, 0.3333, 0.4837], ["Ga", 0.1667, 0.6667, 0.4411], ["Ga", 0.3333, 1.0, 0.4411], ["Ga", 0.1667, 0.1667, 0.4411], ["Ga", 0.3333, 0.5, 0.4411], ["Ga", 0.5, 0.8333, 0.4411], ["Ga", 0.5, 0.3333, 0.4411], ["Ga", 0.6667, 0.6667, 0.4411], ["Ga", 0.8333, 1.0, 0.4411], ["Ga", 0.6667, 0.1667, 0.4411], ["Ga", 0.8333, 0.5, 0.4411], ["Ga", 0.0, 0.8333, 0.4411], ["Ga", 1.0, 0.3333, 0.4411], ["N", 0.0, 0.5, 0.4271], ["N", 0.1667, 0.8333, 0.4271], ["N", 0.0, 0.0, 0.4271], ["N", 0.1667, 0.3333, 0.4271], ["N", 0.3333, 0.6667, 0.4271], ["N", 0.3333, 0.1667, 0.4271], ["N", 0.5, 0.5, 0.4271], ["N", 0.6667, 0.8333, 0.4271], ["N", 0.5, 0.0, 0.4271], ["N", 0.6667, 0.3333, 0.4271], ["N", 0.8333, 0.6667, 0.4271], ["N", 0.8333, 0.1667, 0.4271], ["Ga", 0.0, 0.5, 0.3845], ["Ga", 0.1667, 0.8333, 0.3845], ["Ga", 0.0, 0.0, 0.3845], ["Ga", 0.1667, 0.3333, 0.3845], ["Ga", 0.3333, 0.6667, 0.3845], ["Ga", 0.3333, 0.1667, 0.3845], ["Ga", 0.5, 0.5, 0.3845], ["Ga", 0.6667, 0.8333, 0.3845], ["Ga", 0.5, 0.0, 0.3845], ["Ga", 0.6667, 0.3333, 0.3845], ["Ga", 0.8333, 0.6667, 0.3845], ["Ga", 0.8333, 0.1667, 0.3845], ["N", 0.1667, 0.6667, 0.3706], ["N", 0.3333, 1.0, 0.3706], ["N", 0.1667, 0.1667, 0.3706], ["N", 0.3333, 0.5, 0.3706], ["N", 0.5, 0.8333, 0.3706], ["N", 0.5, 0.3333, 0.3706], ["N", 0.6667, 0.6667, 0.3706], ["N", 0.8333, 1.0, 0.3706], ["N", 0.6667, 0.1667, 0.3706], ["N", 0.8333, 0.5, 0.3706], ["N", 0.0, 0.8333, 0.3706], ["N", 1.0, 0.3333, 0.3706], ["H", 0.3333, 1.0, 0.3484], ["H", 0.1667, 0.1667, 0.3484], ["H", 0.3333, 0.5, 0.3484], ["H", 0.5, 0.8333, 0.3484], ["H", 0.6667, 0.6667, 0.3484], ["H", 0.6667, 0.1667, 0.3484], ["H", 0.8333, 0.5, 0.3484], ["H", 0.0, 0.8333, 0.3484], ["H", 1.0, 0.3333, 0.3484], ["Ga", 0.0007, 0.4982, 0.9992], ["Ga", 0.1667, 0.829, 0.0001], ["Ga", 0.9996, 0.9961, 0.0002], ["Ga", 0.1672, 0.3303, 0.9991], ["Ga", 0.3316, 0.6649, 0.9998], ["Ga", 0.3304, 0.1613, 0.9996], ["Ga", 0.498, 0.4943, 0.0001], ["Ga", 0.6632, 0.8272, 0.0004], ["Ga", 0.499, 0.9988, 0.0017], ["Ga", 0.6682, 0.3322, 0.9998], ["Ga", 0.8327, 0.6631, 0.001], ["Ga", 0.8345, 0.169, 0.001], ["N", 0.1668, 0.6643, 0.0139], ["N", 0.3303, 0.9972, 0.0144], ["N", 0.1646, 0.1634, 0.0138], ["N", 0.3322, 0.4981, 0.0136], ["N", 0.4991, 0.8301, 0.0139], ["N", 0.4983, 0.3277, 0.0132], ["N", 0.6647, 0.6611, 0.0144], ["N", 0.8318, 0.9972, 0.0127], ["N", 0.6679, 0.1671, 0.015], ["N", 0.8346, 0.4982, 0.014], ["N", 0.0, 0.83, 0.0142], ["N", 0.0039, 0.334, 0.0141], ["Ga", 0.1667, 0.6664, 0.0563], ["Ga", 0.3326, 0.9999, 0.0566], ["Ga", 0.1664, 0.1666, 0.0563], ["Ga", 0.3328, 0.4997, 0.0561], ["Ga", 0.4997, 0.8327, 0.0565], ["Ga", 0.4999, 0.3324, 0.0561], ["Ga", 0.6663, 0.6656, 0.0566], ["Ga", 0.8332, 0.9998, 0.0561], ["Ga", 0.6671, 0.1673, 0.0568], ["Ga", 0.8338, 0.4997, 0.0564], ["Ga", 0.0003, 0.8329, 0.0565], ["Ga", 0.0013, 0.3341, 0.0563], ["N", 0.0, 0.5, 0.0705], ["N", 0.1667, 0.8333, 0.0705], ["N", 0.0, 0.0, 0.0705], ["N", 0.1667, 0.3333, 0.0705], ["N", 0.3333, 0.6667, 0.0705], ["N", 0.3333, 0.1667, 0.0705], ["N", 0.5, 0.5, 0.0705], ["N", 0.6667, 0.8333, 0.0705], ["N", 0.5, 0.0, 0.0705], ["N", 0.6667, 0.3333, 0.0705], ["N", 0.8333, 0.6667, 0.0705], ["N", 0.8333, 0.1667, 0.0705], ["Ga", 0.0, 0.5, 0.113], ["Ga", 0.1667, 0.8333, 0.113], ["Ga", 0.0, 0.0, 0.113], ["Ga", 0.1667, 0.3333, 0.113], ["Ga", 0.3333, 0.6667, 0.113], ["Ga", 0.3333, 0.1667, 0.113], ["Ga", 0.5, 0.5, 0.113], ["Ga", 0.6667, 0.8333, 0.113], ["Ga", 0.5, 0.0, 0.113], ["Ga", 0.6667, 0.3333, 0.113], ["Ga", 0.8333, 0.6667, 0.113], ["Ga", 0.8333, 0.1667, 0.113], ["N", 0.1667, 0.6667, 0.127], ["N", 0.3333, 1.0, 0.127], ["N", 0.1667, 0.1667, 0.127], ["N", 0.3333, 0.5, 0.127], ["N", 0.5, 0.8333, 0.127], ["N", 0.5, 0.3333, 0.127], ["N", 0.6667, 0.6667, 0.127], ["N", 0.8333, 1.0, 0.127], ["N", 0.6667, 0.1667, 0.127], ["N", 0.8333, 0.5, 0.127], ["N", 0.0, 0.8333, 0.127], ["N", 1.0, 0.3333, 0.127], ["Ga", 0.1667, 0.6667, 0.1696], ["Ga", 0.3333, 1.0, 0.1696], ["Ga", 0.1667, 0.1667, 0.1696], ["Ga", 0.3333, 0.5, 0.1696], ["Ga", 0.5, 0.8333, 0.1696], ["Ga", 0.5, 0.3333, 0.1696], ["Ga", 0.6667, 0.6667, 0.1696], ["Ga", 0.8333, 1.0, 0.1696], ["Ga", 0.6667, 0.1667, 0.1696], ["Ga", 0.8333, 0.5, 0.1696], ["Ga", 0.0, 0.8333, 0.1696], ["Ga", 1.0, 0.3333, 0.1696], ["N", 0.0, 0.5, 0.1835], ["N", 0.1667, 0.8333, 0.1835], ["N", 0.0, 0.0, 0.1835], ["N", 0.1667, 0.3333, 0.1835], ["N", 0.3333, 0.6667, 0.1835], ["N", 0.3333, 0.1667, 0.1835], ["N", 0.5, 0.5, 0.1835], ["N", 0.6667, 0.8333, 0.1835], ["N", 0.5, 0.0, 0.1835], ["N", 0.6667, 0.3333, 0.1835], ["N", 0.8333, 0.6667, 0.1835], ["N", 0.8333, 0.1667, 0.1835], ["Ga", 0.0, 0.5, 0.2261], ["Ga", 0.1667, 0.8333, 0.2261], ["Ga", 0.0, 0.0, 0.2261], ["Ga", 0.1667, 0.3333, 0.2261], ["Ga", 0.3333, 0.6667, 0.2261], ["Ga", 0.3333, 0.1667, 0.2261], ["Ga", 0.5, 0.5, 0.2261], ["Ga", 0.6667, 0.8333, 0.2261], ["Ga", 0.5, 0.0, 0.2261], ["Ga", 0.6667, 0.3333, 0.2261], ["Ga", 0.8333, 0.6667, 0.2261], ["Ga", 0.8333, 0.1667, 0.2261], ["N", 0.1667, 0.6667, 0.24], ["N", 0.3333, 1.0, 0.24], ["N", 0.1667, 0.1667, 0.24], ["N", 0.3333, 0.5, 0.24], ["N", 0.5, 0.8333, 0.24], ["N", 0.5, 0.3333, 0.24], ["N", 0.6667, 0.6667, 0.24], ["N", 0.8333, 1.0, 0.24], ["N", 0.6667, 0.1667, 0.24], ["N", 0.8333, 0.5, 0.24], ["N", 0.0, 0.8333, 0.24], ["N", 1.0, 0.3333, 0.24], ["H", 0.3333, 1.0, 0.2622], ["H", 0.1667, 0.1667, 0.2622], ["H", 0.3333, 0.5, 0.2622], ["H", 0.5, 0.8333, 0.2622], ["H", 0.6667, 0.6667, 0.2622], ["H", 0.6667, 0.1667, 0.2622], ["H", 0.8333, 0.5, 0.2622], ["H", 0.0, 0.8333, 0.2622], ["H", 1.0, 0.3333, 0.2622], ["O", 0.528, 0.1468, 0.9051], ["O", 0.9947, 0.9624, 0.9597], ["O", 0.7398, 0.3003, 0.7559], ["O", 0.9079, 0.4351, 0.8192], ["Zr", 0.2515, 0.9487, 0.8246], ["O", 0.3688, 0.4656, 0.9117], ["Zr", 0.0104, 0.5681, 0.7272], ["Ga", 0.83, 0.497, 0.6655], ["O", 0.5825, 0.174, 0.701], ["O", 0.2394, 0.1038, 0.8495], ["O", 0.9574, 0.2019, 0.7532], ["O", 0.9836, 0.8938, 0.6958], ["O", 0.5564, 0.8579, 0.8023], ["O", 0.4986, 0.881, 0.6974], ["Zr", 0.6484, 0.1553, 0.9378], ["O", 0.1829, 0.3135, 0.8636], ["Ga", 0.6565, 0.9785, 0.6723], ["Zr", 0.9607, 0.0555, 0.7305], ["O", 0.4049, 0.9892, 0.8554], ["O", 0.0494, 0.9024, 0.8078], ["O", 0.7953, 0.8314, 0.9064], ["O", 0.8265, 0.0438, 0.6985], ["O", 0.168, 0.6645, 0.7004], ["Ga", 0.1626, 0.9765, 0.9431], ["Zr", 0.0049, 0.3161, 0.9332], ["O", 0.1148, 0.9487, 0.904], ["O", 0.1522, 0.5031, 0.9161], ["Zr", 0.4768, 0.6475, 0.9358], ["Ga", 0.91, 0.8424, 0.8372], ["Zr", 0.1186, 0.5898, 0.8258], ["O", 0.3057, 0.6804, 0.6507], ["O", 0.5318, 0.3799, 0.7005], ["O", 0.9891, 0.5009, 0.6512], ["Ga", 0.1574, 0.9835, 0.6745], ["O", 0.035, 0.0487, 0.6495], ["O", 0.6871, 0.3445, 0.9596], ["Ga", 0.3298, 0.8426, 0.6711], ["O", 0.2739, 0.7967, 0.9021], ["O", 0.6511, 0.6091, 0.7728], ["Ga", 0.0207, 0.8727, 0.7681], ["Zr", 0.5834, 0.6763, 0.8052], ["O", 0.8476, 0.207, 0.9618], ["O", 0.316, 0.2155, 0.9025], ["O", 0.6898, 0.6776, 0.7051], ["O", 0.0577, 0.4839, 0.8642], ["O", 0.9226, 0.1505, 0.8093], ["O", 0.5089, 0.0212, 0.9632], ["O", 0.0592, 0.3834, 0.7003], ["Ga", 0.4009, 0.804, 0.7804], ["O", 0.6195, 0.9173, 0.8624], ["O", 0.705, 0.0265, 0.9207], ["O", 0.8597, 0.8778, 0.755], ["O", 0.3369, 0.1575, 0.6535], ["Zr", 0.8973, 0.3026, 0.7818], ["O", 0.1219, 0.1789, 0.7016], ["Ga", 0.1125, 0.7892, 0.8877], ["O", 0.3776, 0.092, 0.7962], ["Zr", 0.9925, 0.1934, 0.6696], ["Zr", 0.4462, 0.1859, 0.8733], ["O", 0.7654, 0.8478, 0.8186], ["O", 0.8086, 0.1418, 0.6494], ["O", 0.6571, 0.7895, 0.9604], ["Zr", 0.1119, 0.2073, 0.8275], ["O", 0.6843, 0.152, 0.8016], ["O", 0.484, 0.2399, 0.7521], ["O", 0.2763, 0.2809, 0.7999], ["Ga", 0.5058, 0.2435, 0.6727], ["O", 0.8519, 0.6755, 0.8537], ["Zr", 0.7208, 0.0155, 0.824], ["O", 0.7032, 0.8476, 0.6535], ["O", 0.9479, 0.7001, 0.7484], ["O", 0.2974, 0.15, 0.959], ["O", 0.3912, 0.6241, 0.7812], ["O", 0.6903, 0.5205, 0.9038], ["O", 0.5038, 0.9844, 0.6496], ["O", 0.2408, 0.777, 0.7984], ["O", 0.1214, 0.7645, 0.8486], ["O", 0.5512, 0.562, 0.8406], ["O", 0.1417, 0.0474, 0.7536], ["Ga", 0.6754, 0.5424, 0.8641], ["O", 0.8407, 0.3451, 0.9097], ["Ga", 0.2113, 0.365, 0.7146], ["Zr", 0.8419, 0.357, 0.8616], ["O", 0.004, 0.1617, 0.9073], ["Ga", 0.7651, 0.6927, 0.7422], ["Ga", 0.2655, 0.4354, 0.7813], ["O", 0.1455, 0.3638, 0.6484], ["Ga", 0.551, 0.1481, 0.7765], ["O", 0.0046, 0.6538, 0.9138], ["Ga", 0.1699, 0.6695, 0.9361], ["Ga", 0.8271, 0.8178, 0.944], ["Ga", 0.1337, 0.118, 0.8857], ["Ga", 0.1716, 0.53, 0.6727], ["O", 0.2822, 0.3503, 0.7489], ["O", 0.5297, 0.5226, 0.6499], ["O", 0.4693, 0.476, 0.9603], ["O", 0.6392, 0.3489, 0.8582], ["Zr", 0.8183, 0.5099, 0.931], ["O", 0.8392, 0.6634, 0.6519], ["O", 0.1746, 0.8286, 0.9594], ["O", 0.1786, 0.8553, 0.6504], ["O", 0.0431, 0.4901, 0.7622], ["O", 0.4476, 0.7064, 0.8975], ["O", 0.3323, 0.6706, 0.9587], ["Zr", 0.2618, 0.5145, 0.8805], ["Ga", 0.5131, 0.5315, 0.6882], ["Ga", 0.4228, 0.8345, 0.8734], ["O", 0.6699, 0.3437, 0.6499], ["O", 0.314, 0.666, 0.8483], ["Ga", 0.6424, 0.3312, 0.7257], ["O", 0.3433, 0.5175, 0.6957], ["O", 0.0121, 0.5093, 0.9591], ["Ga", 0.4586, 0.0016, 0.7177], ["O", 0.4698, 0.9661, 0.7565], ["O", 0.296, 0.9631, 0.6981], ["O", 0.8142, 0.1724, 0.8594], ["O", 0.8213, 0.4747, 0.7058], ["O", 0.1638, 0.3157, 0.9583], ["Ga", 0.817, 0.7934, 0.6754], ["Zr", 0.7995, 0.9983, 0.89], ["Ga", 0.3111, 0.1967, 0.7672], ["O", 0.9739, 0.0188, 0.8569], ["O", 0.1337, 0.4106, 0.8087], ["O", 0.8266, 0.6619, 0.9603], ["Ga", 0.3273, 0.3183, 0.9381]]}, "definitions": "The barrier for holes is the channel's valence edge less the insulator's, and that for electrons is the insulator's conduction edge less the channel's. By our own rule, the glass's valence edge passes over one filled level for every 20 anions, which in oxides usually puts it 0.2 to 0.7 eV under the highest, and with nitrogen can put it further. Its conduction edge passes over up to as many empty levels that are spread over fewer than ten atoms.", "run_times": ["r²SCAN and HSE06 on the channel's crystal (4 atoms): 11 s on 16 vCPUs (Intel Xeon).", "melt, quench and vibrations of the glass with PET-MAD, 6 runs (108 atoms): 845 to 2,530 s each on 4 vCPUs (AMD EPYC, Intel Xeon).", "r²SCAN relaxation of the glass in the DFT code, 6 runs (108 atoms): 100 to 278 s each on 16 vCPUs (AMD EPYC, Intel Xeon).", "levels of the glass in the DFT code, once with HSE06 and twice with dielectric-dependent PBE0, 6 runs (108 atoms): 224 to 487 s each on 16 vCPUs (AMD EPYC, Intel Xeon).", "melt and quench of the insulator on the channel with PET-MAD, 10 runs (293 atoms): 743 to 3,236 s each on 16 vCPUs (AMD EPYC, Intel Xeon).", "r²SCAN relaxation of the stack in the DFT code, 10 runs (383 atoms): 371 to 941 s each on 16 vCPUs (AMD EPYC, Intel Xeon)."]}